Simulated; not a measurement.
{"formula": "Cs2Sr3Br8", "space_group": "C2/m", "property": "spin–orbit splittings at the band edges", "method": {"name": "r²SCAN with spin–orbit coupling", "program": "dft", "known_error": "In our tests on 11 semiconductors with no atom heavier than tellurium, r²SCAN's split-off energies were typically 5% under the measured ones (in Carrier and Wei, arXiv:cond-mat/0403409), while its gaps are usually too narrow, and its spin splittings have had only one test against measurement (Sakano et al., arXiv:1205.3005)."}, "notes": ["The bands, and so the gap, were made self-consistent with spin–orbit coupling, with no atom moved.", "The crystal has an inversion, which with time reversal keeps every level twofold, so no band's spins are split.", "Coordinates of k are in the reciprocal axes of the conventional cell.", "The remaining notes are on the crystal's structure and ground state.", "The gap of a halide in r²SCAN+rVV10 is typically 25 to 35% too narrow, by our tests."], "values": {"r²SCAN_gap_without_the_coupling_eV": 5.17, "r²SCAN_gap_with_the_coupling_eV": 5.1, "valence_top_at": "zone-boundary point k = (0.5, 0.5, −0.5)", "conduction_bottom_at": "Γ", "valence_spin_splitting_meV": 0, "valence_spin_splitting_coefficient_α_eV_Å": 0, "conduction_spin_splitting_meV": 0, "conduction_spin_splitting_coefficient_α_eV_Å": 0}, "structure": {"cell": {"a": 17.058, "b": 9.123, "c": 7.814, "beta": 108.85}, "sites": [["Cs", "4i", 0.2694, 0, 0.8333], ["Sr", "2a", 0, 0, 0], ["Sr", "4h", 0, 0.2588, 0.5], ["Br", "4i", 0.0994, 0, 0.4056], ["Br", "4i", 0.3847, 0, 0.5284], ["Br", "8j", 0.1041, 0.2265, 0.8937]], "relaxed_in": "r²SCAN+rVV10", "starting_structure": "a calculated one from the Alexandria database"}, "ground_state": {"method": "r²SCAN+rVV10", "program": "dft", "energy_above_hull_meV_per_atom": 70, "magnetic_order": "none"}, "notes_on_the_results": {"notes": ["Without the coupling, neither edge is a threefold level that lies clear of the other bands, so no split-off energy is given."]}, "run_times": {"this_property": ["r²SCAN single point, 2 runs (13 atoms): 20 s (72 k-points) and 21 s (24 k-points) on 4 vCPUs (Intel Xeon).", "r²SCAN single point with band energies (13 atoms, 24 k-points, bands at 60 k-points): 10 s on 16 vCPUs (AMD EPYC).", "r²SCAN single point with band energies, 2 runs (13 atoms, 24 k-points): 25 s (bands at 20 k-points) and 25 s (bands at 15 k-points) on 4 vCPUs (Intel Xeon).", "r²SCAN+SOC single point with band energies (13 atoms, 24 k-points, with a search for the band edges over many further k-points): 15 s on 16 vCPUs (AMD EPYC).", "Together these used 13 vCPU-minutes."]}}